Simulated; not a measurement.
{"title": "Co-reactant's ligand exchange, on α-cristobalite SiO₂(101) with 4.9 single silanols per nm²: first HfCp(NMe₂)₃ binds at O–H and loses NMe₂ as HNMe₂; and in this step NH₃ replaces the grafted group's Cp with NH₂, releasing CpH", "sort": "co-reactant's ligand exchange", "process": "Steps of this sort occur in a co-reactant's half-cycle of atomic layer deposition. These molecules and this surface are one of many combinations that were calculated for comparison, and need not be a working process.", "equation": "O–Hf(C₅H₅)(NMe₂)₂* + NH₃ → O–Hf(NH₂)(NMe₂)₂* + CpH", "notation": "A star marks what is bound to the surface. The atoms before a grafted atom count the surface's hydrogens that its ligands have taken, and it may be bonded to more. Cp is cyclopentadienyl and NMe₂ is dimethylamido.", "surface": "α-cristobalite SiO₂(101) with 4.9 single silanols per nm², carrying the product of O–H* + HfCp(NMe₂)₃ → O–Hf(C₅H₅)(NMe₂)₂* + HNMe₂. Its Hf atom is bonded to one O of the face's own", "molecules": ["HfCp(NMe₂)₃, (cyclopentadienyl)tris(dimethylamido)hafnium", "NH₃, ammonia", "CpH, cyclopentadiene"], "series": [{"series": "on α-cristobalite SiO₂(101) with 4.9 single silanols per nm²: first M(C₅H₅)(NMe₂)₃ binds at O–H and loses NMe₂ as HNMe₂; and in this step NH₃ replaces the grafted group's Cp with NH₂, releasing CpH", "what_changes": "the central atom M", "here": "Hf"}, {"series": "on α-cristobalite SiO₂(101) with 4.9 single silanols per nm²: first HfCp(NMe₂)₃ binds at O–H and loses NMe₂ as HNMe₂; and in this step NH₃ replaces the grafted group's L with NH₂, releasing HL", "what_changes": "which ligand L reacts", "here": "Cp"}, {"series": "on α-cristobalite SiO₂(101) with 4.9 single silanols per nm²: first HfCp(NMe₂)₃ binds at O–H and loses NMe₂ as HNMe₂; and in this step HY replaces the grafted group's Cp with Y, releasing CpH", "what_changes": "the molecule HY", "here": "NH₃"}], "method": {"slab": "The slab was cut from the bulk crystal, with two sheets of tetrahedra. Its lowest layers are held at the bulk's places, and their cut bonds are capped with H. Its top was annealed with the learned potential PET-MAD-S 1.6, and r²SCAN+rVV10 then chose among several forms. The cell has r²SCAN+rVV10's own lattice constants. For this record DFT relaxed all but the 40 held atoms of the slab's 140 (HfSi₃₂C₉H₃₂N₂O₆₄), in a periodic cell of 12.86 by 12.86 Å at 99° (1.63 nm²) that is 25 Å high.", "dft": "Plane-wave PAW DFT in our DFT code, with a cutoff of 540 eV (around which the plane waves fade out), the Γ point alone, Gaussian smearing of 0.01 eV and a dipole correction. Each gas is one molecule in a box, at the same cutoff. Structures were converged on r²SCAN+rVV10's own forces, to 0.03 eV/Å unless a doubt says otherwise, by our optimiser, in which a learned potential only chooses the next point. Each energy is then a single point with a search for lower electronic states, magnetic ones included. The values in HSE06-D3(BJ), rev-vdW-DF2, RPBE and ωB97M-V are such single points on r²SCAN+rVV10's structures, and not those methods' own minima or saddles. RPBE has no dispersion term, so can put a state that dispersion binds, as it does a large adsorbed molecule, far too high.", "search": "Paths were searched with the potential PET-MAD (PET-MAD-S 1.6, learned from r²SCAN without spin), with D3(BJ) added. From 6 choices of reacting atoms it relaxed 275 poses with the bonds half made, tried to climb from 38 of them to saddles, and drove the bonds from 20 other starts, and found 16 paths, repeats included. The choices were of these sorts: at the grafted Hf, with the molecule's hydrogen going straight to the C₅H₅; at the grafted Hf, with the molecule's proton passed on by an OH bonded to one Si. A second learned potential made 160 further searches for saddles and relaxed 200 poses of the adsorbed gas. The path that is given began as the second potential's proposal. 6 of the lowest paths were then tried in DFT. The record gives one that runs downhill from the gas if there is one, and otherwise the lowest, preferring those without side reactions. Each saddle has a negative curvature in DFT, and was followed down on both sides. A lower path, or another reaction altogether, may exist. Any barrier between the gas and the path's start wasn't searched for in DFT.", "zero_point_terms": "They are harmonic, from the vibrations of 15 atoms at and around the reacting bonds, with all the others held. Each is for r²SCAN+rVV10's own states, and needn't suit a method whose value is between others.", "warnings": "The optimiser's points go through the program's interface for dynamics, which can warn of a trajectory's energy whenever the search jumps to an unrelated structure. A real change of electronic state at a given structure shows against its single point, and is then listed as a doubt."}, "known_errors": ["This sort of step missed our check against measurements. Against 4 measured apparent activation energies, of silanes with silica's OH and of water with Al–CH₃, with zero-point terms added, r²SCAN+rVV10 was off by 0.27 eV on average (31% of their mean size), and too low in 2. On the same structures the error was 0.26 eV (30%) in HSE06-D3(BJ), 0.28 eV (33%) in rev-vdW-DF2, 0.48 eV (56%) in RPBE. Of 5 differences over 0.3 eV between those cases, r²SCAN+rVV10 had the right sign in 3, and was off by 0.45 eV (55%) on average. One reference was measured in supercritical CO₂, and one is our slope through two measured rates. No barrier of a metal precursor, or on a nitride, was checked. As a rough test of energies, one molecule's ligand exchanges in r²SCAN+rVV10 released this share of a whole cycle's measured heat, which includes the film's condensation: 72% for Al₂O₃.", "In 97 random steps of this kind, searched with one potential, a second search with twice the tries found a path more than 0.1 eV lower, or one with no barrier, in 16, where barriers averaged 0.9 eV. Three slower ones hadn't ended, and neither search can find a mechanism that wasn't among its routes.", "On our structures, mostly of non-metals, VASP's single points repeated 133 of r²SCAN+rVV10's barriers to 0.008 eV on average (1% of their mean size), and 159 reaction energies to 0.012 eV (1%). A finer k-mesh moved such values by under 0.01 eV on average (under 1%), and by 0.17 eV at most.", "Energies are electronic ones, extrapolated to no smearing, with no zero-point, thermal or entropy terms and no spin–orbit coupling. They hold for this slab and coverage, and the slab's size wasn't varied for this case."], "doubts": ["Some of these results are doubtful; see the notes after them."], "reacting_bonds": {"site_and_mechanism": "at the grafted Hf, with the molecule's hydrogen going straight to the C₅H₅", "bonds_to_form": ["H142–C113", "Hf112–N141"], "bonds_to_break": ["N141–H142"], "bonds_free_to_break_or_stay": ["Hf112–C113", "Hf112–C114", "Hf112–C115", "Hf112–C116", "Hf112–C117"]}, "outcome": "One saddle was found on the path. The path's largest rise is from the adsorbed complex to the products apart.", "values": [{"quantity": "barrier", "definition": "The energy of the saddle less that of the adsorbed complex. The path itself starts 0.66 eV above the latter, and no barrier between those two was calculated.", "eV": {"r²SCAN+rVV10": 1.57, "HSE06-D3(BJ)": 1.59, "rev-vdW-DF2": 1.48, "RPBE": 1.41, "ωB97M-V": 1.78}, "agreement": "The slab's 4 methods with dispersion span 0.30 eV, or 19% of r²SCAN+rVV10's value.", "zero_point_term_to_add_eV": {"r²SCAN+rVV10": -0.19}}, {"quantity": "saddle's energy from the gas", "definition": "The energy of the saddle less that of the reactants apart. It's negative where the saddle lies below the gas's level.", "eV": {"r²SCAN+rVV10": 0.83, "HSE06-D3(BJ)": 0.86, "rev-vdW-DF2": 0.78, "RPBE": 1.08, "ωB97M-V": 1.12}, "agreement": "The slab's 4 methods with dispersion agree on the sign, and span 0.34 eV, or 41% of r²SCAN+rVV10's value. RPBE, without dispersion, has the same sign as r²SCAN+rVV10.", "zero_point_term_to_add_eV": {"r²SCAN+rVV10": -0.09}}, {"quantity": "reverse barrier", "definition": "The energy of the saddle less that of the path's end.", "eV": {"r²SCAN+rVV10": 0.38, "HSE06-D3(BJ)": 0.45, "rev-vdW-DF2": 0.4, "RPBE": 0.57, "ωB97M-V": 0.68}, "agreement": "The slab's 4 methods with dispersion span 0.30 eV, or 79% of r²SCAN+rVV10's value.", "zero_point_term_to_add_eV": {"r²SCAN+rVV10": -0.08}}, {"quantity": "largest rise", "definition": "Each method's own largest rise from one state to a later one, between the reactants and the products, among the states that it calculated. In r²SCAN+rVV10 it's from the adsorbed complex to the products apart.", "eV": {"r²SCAN+rVV10": 1.71, "HSE06-D3(BJ)": 1.71, "rev-vdW-DF2": 1.56, "RPBE": 1.41, "ωB97M-V": 1.78}, "agreement": "The slab's 4 methods with dispersion span 0.22 eV, or 13% of r²SCAN+rVV10's value.", "zero_point_term_to_add_eV": {"r²SCAN+rVV10": -0.14}}, {"quantity": "adsorption energy", "definition": "The energy of the adsorbed complex less that of the reactants apart. It's negative where the gas binds, before it reacts. Only places near the reacting sites were searched.", "eV": {"r²SCAN+rVV10": -0.74, "HSE06-D3(BJ)": -0.73, "rev-vdW-DF2": -0.7, "RPBE": -0.33, "ωB97M-V": -0.67}, "agreement": "The slab's 4 methods with dispersion agree on the sign, and span 0.07 eV, or 9% of r²SCAN+rVV10's value. RPBE, without dispersion, has the same sign as r²SCAN+rVV10.", "zero_point_term_to_add_eV": {"r²SCAN+rVV10": 0.1}}, {"quantity": "reaction energy", "definition": "The energy of the products apart less that of the reactants apart. It's negative where the step releases energy. The surface after was relaxed from this path's end, and may not be in its lowest form.", "eV": {"r²SCAN+rVV10": 0.97, "HSE06-D3(BJ)": 0.98, "rev-vdW-DF2": 0.86, "RPBE": 0.37, "ωB97M-V": 0.98}, "agreement": "The slab's 4 methods with dispersion agree on the sign, and span 0.12 eV, or 12% of r²SCAN+rVV10's value. RPBE, without dispersion, has the same sign as r²SCAN+rVV10.", "zero_point_term_to_add_eV": {"r²SCAN+rVV10": -0.04}}, {"quantity": "reaction energy to the lowest product found", "definition": "The same equation's energy, to the lowest product of a separate search over sites and conformers, which a learned potential proposed and DFT relaxed. No path to that product was calculated. This case's series take this value. Its route or site, before it relaxed: at the grafted Hf, with the molecule's proton passed on by an OH bonded to one Si. In it O104 is bonded to H142, Si81 and Hf112; Hf112 is bonded to O98, N133, N124, N141 and O104; N141 is bonded to H144, H143 and Hf112; H142 is bonded to O104.", "eV": {"r²SCAN+rVV10": 0.78, "HSE06-D3(BJ)": 0.77, "rev-vdW-DF2": 0.67, "RPBE": 0.1, "ωB97M-V": 0.81}, "agreement": "The slab's 4 methods with dispersion agree on the sign, and span 0.14 eV, or 18% of r²SCAN+rVV10's value. RPBE, without dispersion, has the same sign as r²SCAN+rVV10."}, {"quantity": "reaction energy before anything leaves", "definition": "The energy of the path's end less that of the reactants apart.", "eV": {"r²SCAN+rVV10": 0.45, "HSE06-D3(BJ)": 0.42, "rev-vdW-DF2": 0.38, "RPBE": 0.52, "ωB97M-V": 0.43}, "agreement": "The slab's 4 methods with dispersion agree on the sign, and span 0.07 eV, or 16% of r²SCAN+rVV10's value. RPBE, without dispersion, has the same sign as r²SCAN+rVV10.", "zero_point_term_to_add_eV": {"r²SCAN+rVV10": -0.01}}, {"quantity": "desorption energy of what leaves", "definition": "The energy of the products apart less that of the path's end. It includes the surface's relaxation afterwards, and no barrier to it was searched for.", "eV": {"r²SCAN+rVV10": 0.53, "HSE06-D3(BJ)": 0.56, "rev-vdW-DF2": 0.48, "RPBE": -0.14, "ωB97M-V": 0.54}, "agreement": "The slab's 4 methods with dispersion agree on the sign, and span 0.08 eV, or 15% of r²SCAN+rVV10's value. RPBE, without dispersion, has the opposite sign to r²SCAN+rVV10.", "zero_point_term_to_add_eV": {"r²SCAN+rVV10": -0.03}}], "rate_constants": {"about": "log₁₀ of rates in s⁻¹ over one saddle at one site, by harmonic transition-state theory. Each takes its method's energies, and r²SCAN+rVV10's quantum vibrations of the atoms that the zero-point terms cover, with those under 50 cm⁻¹ raised to that. The spread is that of the methods with dispersion. It isn't the whole error, since tunnelling, other paths, anharmonic motion and the other atoms' entropy are left out. None is given where a barrier is too low for the theory, or from a molecule that the method binds by under 3kT. They haven't been checked against measurements, and aren't rates of growth or etching.", "tables": [{"of": "From the gas over the saddle. It's for a free site and an ideal gas at 1 Torr, and holds while adsorbed molecules mostly desorb again. None is given where they would mostly fill the site. The products lie above this saddle, so the whole step can be far slower.", "rates": [{"celsius": 100, "log10_per_second": {"r²SCAN+rVV10": -7.3, "HSE06-D3(BJ)": -7.7, "rev-vdW-DF2": -6.6, "RPBE": -10.7, "ωB97M-V": -11.1}, "spread_in_decades": 4.5}, {"celsius": 200, "log10_per_second": {"r²SCAN+rVV10": -5.1, "HSE06-D3(BJ)": -5.5, "rev-vdW-DF2": -4.6, "RPBE": -7.9, "ωB97M-V": -8.2}, "spread_in_decades": 3.6}, {"celsius": 300, "log10_per_second": {"r²SCAN+rVV10": -3.7, "HSE06-D3(BJ)": -4.0, "rev-vdW-DF2": -3.3, "RPBE": -6.0, "ωB97M-V": -6.2}, "spread_in_decades": 2.9}, {"celsius": 400, "log10_per_second": {"r²SCAN+rVV10": -2.7, "HSE06-D3(BJ)": -3.0, "rev-vdW-DF2": -2.3, "RPBE": -4.6, "ωB97M-V": -4.9}, "spread_in_decades": 2.6}]}, {"of": "From the adsorbed complex over the saddle. The molecule can desorb instead, so this doesn't rank gases by how readily they react. The products lie above this saddle, so the whole step can be far slower.", "rates": [{"celsius": 100, "log10_per_second": {"r²SCAN+rVV10": -5.8, "HSE06-D3(BJ)": -6.1, "rev-vdW-DF2": -4.6, "RPBE": -3.7, "ωB97M-V": -8.7}, "spread_in_decades": 4.1}, {"celsius": 200, "log10_per_second": {"r²SCAN+rVV10": -1.9, "HSE06-D3(BJ)": -2.1, "rev-vdW-DF2": -0.9, "RPBE": -0.2, "ωB97M-V": -4.2}, "spread_in_decades": 3.3}, {"celsius": 300, "log10_per_second": {"r²SCAN+rVV10": 0.7, "HSE06-D3(BJ)": 0.5, "rev-vdW-DF2": 1.5, "RPBE": 2.1, "ωB97M-V": -1.2}, "spread_in_decades": 2.7}, {"celsius": 400, "log10_per_second": {"r²SCAN+rVV10": 2.6, "HSE06-D3(BJ)": 2.4, "rev-vdW-DF2": 3.2, "RPBE": 3.7, "ωB97M-V": 0.9}, "spread_in_decades": 2.3}]}, {"of": "Backwards from the path's end over the saddle. The molecule can desorb instead, so this doesn't rank gases by how readily they react.", "rates": [{"celsius": 100, "log10_per_second": {"r²SCAN+rVV10": 7.6, "HSE06-D3(BJ)": 6.7, "rev-vdW-DF2": 7.3, "RPBE": null, "ωB97M-V": 3.6}, "spread_in_decades": 4.0}, {"celsius": 200, "log10_per_second": {"r²SCAN+rVV10": 8.4, "HSE06-D3(BJ)": 7.7, "rev-vdW-DF2": 8.2, "RPBE": null, "ωB97M-V": 5.2}, "spread_in_decades": 3.2}, {"celsius": 300, "log10_per_second": {"r²SCAN+rVV10": 8.9, "HSE06-D3(BJ)": 8.4, "rev-vdW-DF2": 8.8, "RPBE": null, "ωB97M-V": 6.3}, "spread_in_decades": 2.6}, {"celsius": 400, "log10_per_second": {"r²SCAN+rVV10": 9.3, "HSE06-D3(BJ)": 8.8, "rev-vdW-DF2": 9.2, "RPBE": null, "ωB97M-V": 7.1}, "spread_in_decades": 2.2}]}]}, "states": {"about": "All of these are r²SCAN+rVV10's, unless a key names another method. An atom's number is its place in the cell, and a bonded neighbour is any atom within about 1.3 times the sum of the covalent radii, which at a saddle can be a mere contact. Energies count from the surface before the step, with any arriving gas far away. An imaginary wavenumber is from DFT's curvature along a direction that the optimiser's model gave, so its size is a lower limit. Stiff vibrations are the harmonic ones above 1300 cm⁻¹, of the atoms around the reacting bonds alone. A slab's gap and edges are those of the whole thin slab at its k-points, surface states and underside included, so they aren't the material's own. Where a molecule has no bound empty level, its LUMO is a state of its box. The dipole is the whole cell's, and is positive where its positive end is on top.", "in_order": [{"state": "the surface before the step", "is": "a minimum", "lengths_Å": {"Hf112–C113": 2.48, "Hf112–C114": 2.48, "Hf112–C115": 2.51, "Hf112–C116": 2.52, "Hf112–C117": 2.5}, "bonded_neighbours_Å": {"Hf112": "O98 1.98, N133 2.01, N124 2.10, C114 2.48, C113 2.48, C117 2.50, C115 2.51, C116 2.52, C134 2.80", "C113": "H118 1.08, C117 1.42, C114 1.42, Hf112 2.48", "C114": "H119 1.08, C115 1.42, C113 1.42, Hf112 2.48", "C115": "H120 1.08, C116 1.41, C114 1.42, Hf112 2.51", "C116": "H121 1.08, C115 1.41, C117 1.42, Hf112 2.52", "C117": "H122 1.08, C113 1.42, C116 1.42, Hf112 2.50"}, "bader_charges_e": {"Hf112": 2.42, "C113": -0.17, "C114": -0.18, "C115": -0.16, "C116": -0.15, "C117": -0.16}, "gap_eV": {"r²SCAN+rVV10": 4.27, "HSE06-D3(BJ)": 5.05}, "band_edges_from_the_vacuum_eV": {"r²SCAN+rVV10": {"highest_filled": -5.33, "lowest_empty": -1.06}, "HSE06-D3(BJ)": {"highest_filled": -5.92, "lowest_empty": -0.87}}, "dipole_e_Å": 0.47}, {"state": "the arriving gas", "is": "a molecule of NH₃", "lengths_Å": {"N141–H142": 1.01}, "stiff_vibrations_per_cm": [1670, 1671, 3475, 3592, 3594], "bonded_neighbours_Å": {"N141": "H144 1.01, H142 1.01, H143 1.01", "H142": "N141 1.01"}, "bader_charges_e": {"N141": -1.05, "H142": 0.35}, "homo_lumo_gap_eV": {"r²SCAN+rVV10": 6.23, "HSE06-D3(BJ)": 6.76}}, {"state": "the adsorbed complex", "is": "a minimum off the path, the lowest that was found with the gas whole, which may lie at another site", "energy_eV": -0.74, "lengths_Å": {"N141–H142": 1.02, "N141–H108": 1.65, "H142–O106": 2.27}, "bonded_neighbours_Å": {"O106": "H110 0.96, Si83 1.63", "H108": "O104 1.02", "N141": "H144 1.01, H143 1.02, H142 1.02", "H142": "N141 1.02"}, "bader_charges_e": {"O106": -1.44, "H108": 0.64, "N141": -1.1, "H142": 0.41, "sum over the atoms from the gas": 0.08}, "gap_eV": {"r²SCAN+rVV10": 4.32, "HSE06-D3(BJ)": 5.03}, "dipole_e_Å": 0.62}, {"state": "the path's start", "is": "a minimum", "energy_eV": -0.07, "lengths_Å": {"H142–C113": 2.14, "Hf112–N141": 2.31, "N141–H142": 1.03, "Hf112–C113": 4.01, "Hf112–C114": 3.96, "Hf112–C115": 3.17, "Hf112–C116": 2.54, "Hf112–C117": 3.26}, "other_bonds_since_the_reactants": "O104–Hf112 formed"}, {"state": "the saddle", "is": "a saddle", "energy_eV": 0.83, "lengths_Å": {"H142–C113": 1.32, "Hf112–N141": 2.15, "N141–H142": 1.43, "Hf112–C113": 4.22, "Hf112–C114": 4.35, "Hf112–C115": 4.2, "Hf112–C116": 4.05, "Hf112–C117": 4.14}, "angles_deg": {"N141–H142–C113": 177, "Hf112–C113–H142": 28, "H142–N141–Hf112": 120, "C113–Hf112–N141": 35, "C114–Hf112–N141": 47, "C115–Hf112–N141": 65, "C116–Hf112–N141": 67, "C117–Hf112–N141": 50}, "imaginary_wavenumber_per_cm": 876, "bonded_neighbours_Å": {"Hf112": "O98 1.95, O104 2.38, N133 2.00, N124 2.13, N141 2.15", "C113": "H118 1.09, H142 1.32, C117 1.45, C114 1.45", "C114": "H119 1.08, C115 1.38, C113 1.45", "C115": "H120 1.08, C114 1.38, C116 1.43", "C116": "H121 1.08, C117 1.37, C115 1.43", "C117": "H122 1.08, C116 1.37, C113 1.45", "N141": "H143 1.02, H144 1.02, Hf112 2.15", "H142": "C113 1.32"}, "bader_charges_e": {"Hf112": 2.55, "C113": -0.17, "C114": -0.12, "C115": -0.1, "C116": -0.07, "C117": -0.06, "N141": -1.29, "H142": 0.34}, "gap_eV": {"r²SCAN+rVV10": 3.85, "HSE06-D3(BJ)": 4.51}, "dipole_e_Å": 0.1, "other_bonds_since_the_reactants": "O104–Hf112 formed"}, {"state": "the path's end", "is": "a minimum", "energy_eV": 0.45, "lengths_Å": {"H142–C113": 1.1, "Hf112–N141": 2.05, "N141–H142": 3.23, "Hf112–C113": 5.32, "Hf112–C114": 5.03, "Hf112–C115": 4.85, "Hf112–C116": 5.01, "Hf112–C117": 5.28}, "bonded_neighbours_Å": {"Hf112": "O98 1.97, O104 2.47, N133 2.01, N141 2.05, N124 2.14", "C113": "H118 1.10, H142 1.10, C117 1.49, C114 1.50", "C114": "H119 1.08, C115 1.35, C113 1.50", "C115": "H120 1.08, C114 1.35, C116 1.46", "C116": "H121 1.08, C117 1.35, C115 1.46", "C117": "H122 1.08, C116 1.35, C113 1.49", "N141": "H143 1.01, H144 1.01, Hf112 2.05", "H142": "C113 1.10"}, "bader_charges_e": {"Hf112": 2.55, "C113": 0.02, "C114": -0.09, "C115": -0.05, "C116": -0.03, "C117": -0.04, "N141": -1.34, "H142": 0.04}, "gap_eV": {"r²SCAN+rVV10": 3.55, "HSE06-D3(BJ)": 4.57}, "dipole_e_Å": 0.39, "other_bonds_since_the_reactants": "O104–Hf112 formed"}, {"state": "the surface after the step", "is": "a minimum", "lengths_Å": {"Hf112–N141": 2.06}, "stiff_vibrations_per_cm": [1564, 3488, 3577], "bonded_neighbours_Å": {"Hf112": "O98 1.96, O104 2.48, N133 2.01, N141 2.06, N124 2.13", "N141": "H143 1.01, H144 1.02, Hf112 2.06"}, "bader_charges_e": {"Hf112": 2.54, "N141": -1.36}, "gap_eV": {"r²SCAN+rVV10": 4.06, "HSE06-D3(BJ)": 4.84}, "band_edges_from_the_vacuum_eV": {"r²SCAN+rVV10": {"highest_filled": -5.23, "lowest_empty": -1.17}, "HSE06-D3(BJ)": {"highest_filled": -5.85, "lowest_empty": -1.02}}, "dipole_e_Å": 0.34, "other_bonds_since_the_reactants": "O104–Hf112 formed"}, {"state": "the leaving gas", "is": "a molecule of C₅H₆", "lengths_Å": {"H142–C113": 1.1}, "bonded_neighbours_Å": {"C113": "H118 1.10, H142 1.10, C117 1.50, C114 1.50", "C114": "H119 1.08, C115 1.35, C113 1.50", "C115": "H120 1.08, C114 1.35, C116 1.46", "C116": "H121 1.08, C117 1.35, C115 1.46", "C117": "H122 1.08, C116 1.35, C113 1.50", "H142": "C113 1.10"}, "bader_charges_e": {"C113": 0.02, "C114": -0.05, "C115": -0.04, "C116": -0.04, "C117": -0.05, "H142": 0.03}, "homo_lumo_gap_eV": {"r²SCAN+rVV10": 4.15, "HSE06-D3(BJ)": 5.0}}]}, "structures": {"about": "Positions in Å of the reacting groups and the atoms that hold them, with the vacuum along +z. The slab is periodic in its plane, so two bonded atoms may be printed a cell apart. The minima and saddles are r²SCAN+rVV10's.", "the path's start": "Hf112 2.49 11.62 15.58; C113 5.06 9.44 17.76; C114 5.93 10.23 16.97; C115 5.39 11.51 16.86; C116 4.11 11.51 17.53; C117 3.97 10.22 18.13; H118 5.21 8.40 18.02; H119 6.88 9.91 16.56; H120 5.88 12.39 16.47; H121 3.66 12.42 17.92; H122 3.14 9.90 18.74; N141 3.10 9.40 15.35; H142 3.72 9.13 16.12; H143 2.28 8.81 15.39; H144 3.60 9.16 14.49", "the saddle": "Hf112 2.59 11.60 15.40; C113 6.13 10.26 17.27; C114 6.82 11.01 16.23; C115 6.59 12.35 16.45; C116 5.83 12.49 17.66; C117 5.63 11.24 18.19; H118 6.45 9.26 17.57; H119 7.41 10.57 15.43; H120 6.93 13.17 15.82; H121 5.50 13.43 18.08; H122 5.09 11.02 19.10; N141 3.73 9.87 15.97; H142 4.97 10.04 16.66; H143 3.24 9.22 16.58; H144 4.09 9.32 15.19", "the path's end": "Hf112 2.50 11.68 15.48; C113 7.61 10.62 16.56; C114 7.53 11.63 15.47; C115 7.19 12.82 16.00; C116 7.01 12.67 17.44; C117 7.25 11.39 17.78; H118 8.61 10.18 16.62; H119 7.78 11.45 14.43; H120 7.08 13.76 15.46; H121 6.72 13.47 18.11; H122 7.18 10.96 18.77; N141 3.76 10.32 16.36; H142 6.94 9.76 16.40; H143 3.54 9.79 17.20; H144 4.42 9.77 15.82"}, "notes_on_the_results": {"doubts": ["The path's start lies 0.66 eV above the adsorbed complex. No path up to it was converged, so a higher saddle may lie there. Or a much easier way may start from that complex.", "One of the potential's lowest adsorbed complexes reacted as DFT relaxed it, by this step or another, so there may be a way with no barrier, or a deeper well before the saddle.", "The path starts where Hf112–C113, Hf112–C114 and Hf112–C117 parted already. No path up to there was converged, so a higher saddle may come first."]}, "run_times": ["search for the lowest product with the learned potential PET-MAD and D3(BJ), 2 runs (144 to 150 atoms): 631 to 647 s each on 16 vCPUs (Intel Xeon).", "first guesses at the step's saddles with the learned potential PET-MAD and D3(BJ), 2 runs (144 to 150 atoms): 430 to 971 s each on 16 vCPUs (AMD EPYC, Intel Xeon).", "relaxations with a learned potential, and not DFT, 3 runs (133 to 144 atoms): 39 to 58 s each on one shared H100.", "checks of the proposed structures with the learned potential PET-MAD and D3(BJ), 3 runs (144 to 150 atoms): 74 to 757 s each on 8 vCPUs (AMD EPYC).", "r²SCAN+rVV10 relaxation in our DFT code, with the learned potential PET-MAD choosing the steps, 18 runs (112 to 144 atoms): 32 to 410 s each on 16 vCPUs (AMD EPYC).", "r²SCAN+rVV10 single point in our DFT code, with a search for lower electronic states, 21 runs (112 to 144 atoms): 43 to 178 s each on 16 vCPUs (AMD EPYC).", "r²SCAN+rVV10 relaxation of a molecule in our DFT code, with the learned potential PET-MAD choosing the steps (38 atoms): 103 s on 16 vCPUs (AMD EPYC).", "r²SCAN+rVV10 single point of a molecule in our DFT code, with a search for lower electronic states (38 atoms): 48 s on 16 vCPUs (AMD EPYC).", "search for the step's paths with the learned potential PET-MAD and D3(BJ) (144 atoms): 12,044 s on 16 vCPUs (AMD EPYC).", "searches for saddles and their ends with a learned potential, and not DFT, 3 runs (144 atoms): 43 to 850 s each on one shared H100.", "turning groups about their bonds, with no energies: 4 s on 4 vCPUs (AMD EPYC).", "r²SCAN+rVV10 relaxation of a molecule in our DFT code, with the learned potential PET-MAD choosing the steps, 3 runs (4 to 11 atoms): 14 to 47 s each on 8 vCPUs (AMD EPYC).", "r²SCAN+rVV10 single point of a molecule in our DFT code, with a search for lower electronic states, 3 runs (4 to 11 atoms): 18 to 62 s each on 8 vCPUs (AMD EPYC, Intel Xeon).", "r²SCAN+rVV10 search for saddles and their ends in our DFT code, with the learned potential PET-MAD choosing the steps, 3 runs (144 atoms): 1,413 to 4,512 s each on 16 vCPUs (AMD EPYC, Intel Xeon).", "rev-vdW-DF2 single point in our DFT code, with a search for lower electronic states, 2 runs (133 to 140 atoms): 72 to 83 s each on 16 vCPUs (AMD EPYC).", "RPBE single point in our DFT code, with a search for lower electronic states, 2 runs (133 to 140 atoms): 48 to 94 s each on 16 vCPUs (AMD EPYC, Intel Xeon).", "HSE06-D3(BJ) single point in our DFT code, with a search for lower electronic states, 2 runs (133 to 140 atoms): 13 to 20 s each on one H200.", "ωB97M-V single point in our DFT code, with a search for lower electronic states, 2 runs (133 to 140 atoms): 25 s each on one H200.", "rev-vdW-DF2 single point of a molecule in our DFT code, with a search for lower electronic states, 2 runs (4 to 11 atoms): 10 to 22 s each on 8 vCPUs (AMD EPYC).", "RPBE single point of a molecule in our DFT code, with a search for lower electronic states, 2 runs (4 to 11 atoms): 6 to 12 s each on 8 vCPUs (AMD EPYC).", "HSE06-D3(BJ) single point of a molecule in our DFT code, with a search for lower electronic states, 2 runs (4 to 11 atoms): 11 to 54 s each on 8 vCPUs (AMD EPYC, Intel Xeon).", "ωB97M-V single point of a molecule in our DFT code, with a search for lower electronic states, 2 runs (4 to 11 atoms): 31 to 76 s each on 8 vCPUs (AMD EPYC).", "rev-vdW-DF2 single points on 4 structures in our DFT code, with a search for lower electronic states (144 atoms): 288 s on 16 vCPUs (AMD EPYC).", "RPBE single points on 4 structures in our DFT code, with a search for lower electronic states (144 atoms): 179 s on 16 vCPUs (Intel Xeon).", "HSE06-D3(BJ) single points on 4 structures in our DFT code, with a search for lower electronic states (144 atoms): 50 s on one H200.", "ωB97M-V single points on 4 structures in our DFT code, with a search for lower electronic states (144 atoms): 102 s on one H200.", "r²SCAN+rVV10 force constants by finite differences in our DFT code, 5 runs (133 to 144 atoms): 331 to 1,472 s each on 16 vCPUs (AMD EPYC, Intel Xeon).", "r²SCAN+rVV10 force constants by finite differences in our DFT code, 2 runs (4 to 11 atoms): 44 to 465 s each on 8 vCPUs (AMD EPYC, Intel Xeon)."]}